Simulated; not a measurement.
{"property": "core-level binding energies and their shifts (XPS)", "surface": "bare Rh(111)", "species": "thiophene (thiophene), after a reaction on the surface. Its S is bonded to 2 Rh of the surface; 1 of its C is bonded to 2 Rh of the surface; 3 of its C are each bonded to 1 Rh of the surface. It has rearranged. Within the adsorbate 1 S–C bond opened.", "structure_from": "r²SCAN+rVV10 in our DFT code relaxed it, after a search with a learned potential. That search was for the whole adsorbate and met this product on the way, so other products may lie lower, and the barrier to it wasn't calculated. In that functional it lies at -3.65 eV from the clean slab and the free adsorbate.", "series": ["Core levels of the products of the adsorption of aromatic rings on bare Rh(111), changing the ring", "Core levels of the products of the adsorption of thiophene on the close-packed faces of bare metals, changing the metal"], "slab": "The slab was cut from the bulk crystal, with 4 atomic layers. The lowest 2 are held at the bulk's places. Here its cell has 64 Rh, 4 C, S and 4 H in all, on 0.99 nm², which makes 1.01 of the added species per nm².", "definition": "A binding energy is the energy that takes one electron out of that atom's core shell, with the other electrons relaxed and the nuclei held, as in the main line of an X-ray photoelectron spectrum (XPS). It counts from the Fermi level. For a shift from a gas, the clean face's work function is added. A shift is this line less the other, so that a positive one is a higher binding energy. Its initial-state part is the change in the depth of the shell's Kohn–Sham level without a hole, and its final-state part is the rest, which is negative where the hole is better screened. Satellites, multiplets and vibrations are left out.", "method": "Plane-wave PAW DFT in VASP 6.6.1, in r²SCAN, RPBE and PBEsol, all on that one structure, with a cutoff of 450 eV, real-space projectors, Gaussian smearing of 0.15 eV, a Γ-centred 3×3 mesh, and the Coulomb kernel cut off across the vacuum. The PAW files are Rh, C, S_GW and H. Each energy is the difference of two self-consistent total energies, with and without the hole (ΔSCF). The hole is spherical and has no spin, and the rest of the core is frozen. The runs have no spin. The electron goes to the Fermi level. Our own classical correction, for a charge and its mirror image with the calculated dipole, takes out the repulsion of the hole's periodic images. Charges are Bader's, from critic2, and count the hole's own. They're only a rough guide to a shift, since a hole makes its atom's basin swell, and the border between two atoms of one element moves easily. So a species' gain of Bader electrons overstates what the hole draws from the slab, most of all where its atom is bonded to the surface. A bond here is a distance within about 0.4 Å of the sum of two covalent radii.", "scale": "The calculation gives only differences, so each functional is made to match one measured line of each element, which no shift depends on: S 2p3/2 at 170.2 eV in H2S gas (as given by Jolly, 1980); C 1s at 290.84 eV in CH4 gas (as given by Wang and Chong, 2025); Rh 3d5/2 at 307.2 eV from the Fermi level in rhodium (as given by the X-Ray Data Booklet).", "known_errors": "Our lab check was on faces of metals, clean and with atoms or small molecules. r²SCAN missed 19 measured shifts of the substrate's own top atoms by 0.07 eV on average, or 20% of their mean size (RPBE by 0.06 eV and PBEsol by 0.06 eV), and by 0.1 at most, and had the right sign in 15 of the 15 of 0.2 eV or more. It missed 34 binding energies by 0.20 eV on average, or 0.05% (RPBE by 0.26 eV and PBEsol by 0.27 eV), and by 0.7 at most. In a change of those from one species or surface to another it missed by 0.29 eV, or 23% of the changes' mean size. That met our own marks. It had no case like this one, with such a species on this sort of substrate, so these values' errors may be larger. On the molecules by which we chose the PAW files, r²SCAN's shifts differed on average from those of all-electron PySCF, whose whole core relaxes, by 0.29 eV for S (6%; 6 molecules; 0.05 eV in the final-state part alone) and 0.05 eV for C (1%; 10 molecules; 0.03 eV in the final-state part alone). No all-electron calculation has tested the frozen core of Rh. In tests on Al, Cu or Ru, a line moved by 0.02 eV on average and 0.07 at most with the holes twice as far apart, at the same coverage (6 holes, in PBEsol); by 0.01 eV on average and 0.02 at most with a finer k-mesh (6 holes, in PBEsol); by 0.04 eV on average and 0.14 at most with a cutoff of 600 eV and exact projectors (6 holes, in r²SCAN). At the top of a tall species the holes' distance moved one by 0.11 eV. No thicker slab of a metal was tested. No shift of a surface species from a free molecule was checked against measurements, and such a one also has the error of the face's vacuum level. The lines are for this coverage, and include the field of the species in the other cells. In three PBEsol tests outside metals, a quarter of the coverage moved a line by 0.14 to 0.37 eV, or 14 to 27% of the species' change to the vacuum level. A line also depends on its structure: bonds 0.02 Å shorter moved one molecule's Hf 4f by 0.22 eV.", "substrate": {"about": "Its own lines are of a hole in a supercell of 64 atoms of the bulk crystal, at the slab's calculated lattice. The scales' crystals have lattices of their own, so even a pure metal's line can differ a little from the one that sets its scale.", "binding_energy_eV": {"Rh 3d5/2": {"r²SCAN": 307.22, "RPBE": 307.22, "PBEsol": 307.22}}, "clean_face's_work_function_eV": {"r²SCAN": 5.14, "RPBE": 4.97, "PBEsol": 5.29}, "work_function_with_the_species_in_r²SCAN_eV": 4.42}, "lines": [{"line": "S 2p3/2", "atom": "S1", "which_is": "S in C4H4S, bonded to C, and to 2 Rh of the surface", "atoms_like_it_with_itself": 1, "bond_lengths_ang": {"C": [1.8], "surface Rh": [2.25, 2.29]}, "height_over_the_clean_face's_outermost_heavy_atom_ang": 2.0, "binding_energy_eV": {"r²SCAN": 162.36, "RPBE": 162.44, "PBEsol": 162.51}, "shifts": [{"from": "free thiophene's S bonded to 2 C", "eV": {"r²SCAN": -2.35, "RPBE": -2.38, "PBEsol": -2.1}, "initial-state_part_in_r²SCAN_eV": 1.2, "final-state_part_in_r²SCAN_eV": -3.55}], "in_r²SCAN": {"bader_charge_without_and_with_the_hole_e": [-0.05, -0.19], "species'_gain_of_bader_electrons_with_the_hole": 0.97, "correction_for_the_hole's_images_already_included_eV": 0.0}}, {"line": "C 1s", "atom": "C2", "which_is": "C in C4H4S, bonded to H and C, and to 2 Rh of the surface", "atoms_like_it_with_itself": 1, "bond_lengths_ang": {"H": [1.09], "C": [1.46], "surface Rh": [2.0, 2.06]}, "height_over_the_clean_face's_outermost_heavy_atom_ang": 1.7, "binding_energy_eV": {"r²SCAN": 283.49, "RPBE": 283.58, "PBEsol": 283.71}, "shifts": [{"from": "free thiophene's C bonded to H, C and S", "eV": {"r²SCAN": -2.09, "RPBE": -2.08, "PBEsol": -1.82}, "initial-state_part_in_r²SCAN_eV": 1.26, "final-state_part_in_r²SCAN_eV": -3.35}], "in_r²SCAN": {"bader_charge_without_and_with_the_hole_e": [-0.16, -1.0], "species'_gain_of_bader_electrons_with_the_hole": 1.1, "correction_for_the_hole's_images_already_included_eV": 0.0}}, {"line": "C 1s", "atom": "C3", "which_is": "C in C4H4S, bonded to H, C and S, and to Rh of the surface", "atoms_like_it_with_itself": 1, "bond_lengths_ang": {"H": [1.09], "C": [1.46], "S": [1.8], "surface Rh": [2.06]}, "height_over_the_clean_face's_outermost_heavy_atom_ang": 2.1, "binding_energy_eV": {"r²SCAN": 284.09, "RPBE": 284.13, "PBEsol": 284.23}, "shifts": [{"from": "free thiophene's C bonded to H, C and S", "eV": {"r²SCAN": -1.5, "RPBE": -1.54, "PBEsol": -1.3}, "initial-state_part_in_r²SCAN_eV": 1.5, "final-state_part_in_r²SCAN_eV": -3.0}], "in_r²SCAN": {"bader_charge_without_and_with_the_hole_e": [-0.15, -1.09], "species'_gain_of_bader_electrons_with_the_hole": 0.92, "correction_for_the_hole's_images_already_included_eV": 0.0}}, {"line": "C 1s", "atom": "C4", "which_is": "C in C4H4S, bonded to H and 2 C, and to Rh of the surface", "atoms_like_it_with_itself": 2, "bond_lengths_ang": {"H": [1.09], "C": [1.42, 1.46], "surface Rh": [2.14]}, "height_over_the_clean_face's_outermost_heavy_atom_ang": 2.1, "binding_energy_eV": {"r²SCAN": 284.11, "RPBE": 284.13, "PBEsol": 284.21}, "shifts": [{"from": "free thiophene's C bonded to H and 2 C", "eV": {"r²SCAN": -1.2, "RPBE": -1.25, "PBEsol": -1.01}, "initial-state_part_in_r²SCAN_eV": 1.76, "final-state_part_in_r²SCAN_eV": -2.96}], "in_r²SCAN": {"bader_charge_without_and_with_the_hole_e": [-0.14, -1.18], "species'_gain_of_bader_electrons_with_the_hole": 0.9, "range_of_the_like_atoms'_initial-state_shifts_from_this_one_eV": [0.0, 0.27], "correction_for_the_hole's_images_already_included_eV": -0.01}}, {"line": "Rh 3d5/2", "atom": "Rh5", "which_is": "surface Rh bonded to 9 Rh, and to C and S of the species", "atoms_like_it_with_itself": 1, "bond_lengths_ang": {"Rh": "2.66 to 2.88", "species C": [2.06], "species S": [2.29]}, "height_over_the_clean_face's_outermost_heavy_atom_ang": 0.2, "binding_energy_eV": {"r²SCAN": 307.43, "RPBE": 307.4, "PBEsol": 307.37}, "shifts": [{"from": "the substrate's own line", "eV": {"r²SCAN": 0.21, "RPBE": 0.18, "PBEsol": 0.15}, "initial-state_part_in_r²SCAN_eV": -0.07, "final-state_part_in_r²SCAN_eV": 0.28}], "in_r²SCAN": {"bader_charge_without_and_with_the_hole_e": [0.12, -0.01], "correction_for_the_hole's_images_already_included_eV": 0.0}}, {"line": "Rh 3d5/2", "atom": "Rh6", "which_is": "surface Rh bonded to 9 Rh, and to 2 C of the species", "atoms_like_it_with_itself": 1, "bond_lengths_ang": {"Rh": "2.64 to 2.81", "species C": [2.14, 2.27]}, "height_over_the_clean_face's_outermost_heavy_atom_ang": 0.2, "binding_energy_eV": {"r²SCAN": 307.1, "RPBE": 307.09, "PBEsol": 307.08}, "shifts": [{"from": "the substrate's own line", "eV": {"r²SCAN": -0.12, "RPBE": -0.13, "PBEsol": -0.14}, "initial-state_part_in_r²SCAN_eV": -0.35, "final-state_part_in_r²SCAN_eV": 0.23}], "in_r²SCAN": {"bader_charge_without_and_with_the_hole_e": [0.07, -0.05], "correction_for_the_hole's_images_already_included_eV": 0.0}}, {"line": "Rh 3d5/2", "atom": "Rh7", "which_is": "surface Rh bonded to 9 Rh, and to S of the species", "atoms_like_it_with_itself": 1, "bond_lengths_ang": {"Rh": "2.68 to 2.74", "species S": [2.25]}, "height_over_the_clean_face's_outermost_heavy_atom_ang": 0.1, "binding_energy_eV": {"r²SCAN": 307.14, "RPBE": 307.11, "PBEsol": 307.1}, "shifts": [{"from": "the substrate's own line", "eV": {"r²SCAN": -0.08, "RPBE": -0.11, "PBEsol": -0.12}, "initial-state_part_in_r²SCAN_eV": -0.27, "final-state_part_in_r²SCAN_eV": 0.19}], "in_r²SCAN": {"bader_charge_without_and_with_the_hole_e": [0.0, -0.11], "correction_for_the_hole's_images_already_included_eV": 0.0}}, {"line": "Rh 3d5/2", "atom": "Rh8", "which_is": "surface Rh bonded to 9 Rh, and to C of the species", "atoms_like_it_with_itself": 2, "bond_lengths_ang": {"Rh": "2.63 to 2.84", "species C": [2.06]}, "height_over_the_clean_face's_outermost_heavy_atom_ang": 0.1, "binding_energy_eV": {"r²SCAN": 307.04, "RPBE": 307.04, "PBEsol": 307.02}, "shifts": [{"from": "the substrate's own line", "eV": {"r²SCAN": -0.18, "RPBE": -0.18, "PBEsol": -0.19}, "initial-state_part_in_r²SCAN_eV": -0.4, "final-state_part_in_r²SCAN_eV": 0.22}], "in_r²SCAN": {"bader_charge_without_and_with_the_hole_e": [0.08, -0.05], "range_of_the_like_atoms'_initial-state_shifts_from_this_one_eV": [0.0, 0.12], "correction_for_the_hole's_images_already_included_eV": 0.0}}], "agreement_of_the_functionals": {"shifts_whose_sign_they_agree_on": 7, "shifts_whose_sign_they_disagree_on": 0, "other_shifts_within_0.1_eV_of_zero_in_one_or_more": 1, "their_mean_span": "0.14 eV, or 15% of the shifts' mean size"}, "clean_face's_top_atoms'_binding_energies_in_r²SCAN_eV": ["Rh bonded to 9 Rh, 0.0 Å deep: 306.79", "Rh bonded to 12 Rh, 2.2 Å deep: 307.41"], "structure": {"about": "In Å, with z along the outward normal. The atoms with lines are numbered, and the rest of the species and the slab's nearest atoms follow.", "cell_ang": [[10.714, 0.0, 0.0], [-5.357, 9.279, 0.0], [0.0, 0.0, 20.0]], "atoms": ["S1 0.00 0.00 0.00", "C2 1.52 -2.50 -0.29", "C3 -1.33 -1.22 0.09", "C4 0.32 -3.20 0.16", "Rh5 1.00 -1.13 -1.73", "Rh6 -0.49 -3.50 -1.80", "Rh7 -0.46 1.18 -1.86", "Rh8 -1.83 -1.15 -1.91", "C -0.98 -2.63 0.25", "H 0.47 -4.14 0.70", "H -1.74 -3.23 0.72", "H -2.17 -0.88 0.69", "H 2.27 -2.21 0.45", "Rh 2.27 -3.46 -1.88", "Rh -4.46 -1.13 -1.97", "Rh -1.78 -5.79 -1.97", "Rh -3.09 -0.36 -4.12", "Rh 3.65 -1.11 -1.97", "Rh -1.75 -2.67 -4.10", "Rh -3.15 -3.47 -1.97", "Rh -1.77 3.51 -1.96", "Rh 2.28 1.21 -1.97", "Rh -3.13 1.20 -1.97", "Rh 0.90 -5.79 -1.97", "Rh -1.76 1.96 -4.10", "Rh 0.90 3.51 -1.96", "Rh -0.43 -0.36 -4.11", "Rh 0.90 1.95 -4.10", "Rh -0.43 -4.97 -4.09", "Rh 2.24 -0.37 -4.10", "Rh 0.91 -2.67 -4.09"]}, "run_times": ["the ground state of a slab in VASP, in PBEsol and then RPBE and then r²SCAN (73 atoms): 1,514 s on 16 vCPUs (Intel Xeon).", "a core hole of a slab in VASP, in PBEsol and then RPBE and then r²SCAN, 8 runs (73 atoms): 1,349 to 3,576 s each on 16 vCPUs (AMD EPYC, Intel Xeon)."]}